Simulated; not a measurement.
{"formula": "Ti3NbZn2", "space_group": "P4/mmm", "property": "magnetic moments under pressure", "method": {"name": "r²SCAN, from cells of slightly less and more volume with the shape and atoms relaxed, at 0 K", "program": "dft", "known_error": "In our tests of r²SCAN on three strongly magnetic metals, the net moment's fall with pressure was within 12% of the measured one in two of them, but three times too small in YFe₂, and in 29 crystals whose d ln m/d ln V was 1 or more, another meta-GGA found no magnetic order in half, and typically differed by a factor of two in the rest."}, "notes": ["The remaining notes are on the crystal's structure and ground state.", "r²SCAN can give a metal moments that are too large, or that the real one lacks, and can choose the wrong order."], "structure": {"cell": {"a": 3.259, "c": 9.205}, "sites": [["Ti", "1a", 0, 0, 0], ["Ti", "2g", 0, 0, 0.3268], ["Nb", "1d", 0.5, 0.5, 0.5], ["Zn", "2h", 0.5, 0.5, 0.1641]], "relaxed_in": "r²SCAN", "starting_structure": "a calculated one from the Alexandria database"}, "values": {"log_moment_slope_with_log_volume": 3.14, "hydrostatic_bulk_modulus_GPa": 111}, "ground_state": {"method": "r²SCAN", "program": "dft", "energy_above_hull_meV_per_atom": 32, "magnetic_order": "antiferromagnetic"}, "notes_on_the_results": {"notes": ["With 2% less and more volume (steps of 0.02 in ln V), and the shape and atoms relaxed, in the same magnetic order, the pressure changes by +2.32 and −2.12 GPa, which is a bulk modulus of 111 GPa. Each 1% of volume changes a by 0.34% and c by 0.32%.", "The integral of the spin density's size, which is 0.63 μB per atom, changes by −6.23% when squeezed and by +6.32% when stretched, so d ln m/d ln V is 3.14."]}, "run_times": {"this_property": ["r²SCAN relaxation in a fixed cell, 5 runs (12 atoms, 512 k-points, spin-polarised): from 17 s (1 step) to 37 s (3 steps) on 16 vCPUs, summing to 2.2 min."]}}